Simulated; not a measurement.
{"material": "Pt₃Pb on ZnO(0001)", "family": "contacts to zinc oxide and gallium oxide", "design": {"semiconductor": "ZnO", "face": "(0001)", "contact": "Pt3Pb"}, "name": "Pt₃Pb on ZnO(0001)", "semiconductor": "ZnO", "semiconductor_face": "(0001)", "contact": "Pt3Pb", "contact_structure": "relaxed from COD 1523554", "contact_space_group": "Pm-3m", "spin": "none, so any magnetic order is left out", "terminating_element": null, "segregated_element": null, "method": "Periodic cells of alternating semiconductor and contact, each with two interfaces and its own orientation of the contact, which takes the strain. The learned potential PET-MAD chose each cell's endings and arrangement. Our DFT code then relaxed all but the semiconductor's middle in r²SCAN (PAW, 480 eV). A barrier joins r²SCAN's Fermi level to the bulk's HSE06 band edges through the electrostatic potential in that middle, with spin–orbit coupling in the valence edge. It is the named face's, and the interface energy is the mean of that face's and the opposite one's. The interface energy is against the bulk semiconductor and the strained contact, whose strain energy is the learned potential's, at the chemical potentials given, which are in the middle of any range that is left free, and against the pure element for any added atoms. That with no reservoir has each cell at the potentials that favour it least, of those that the two crystals allow. A relaxation has settled once its forces are under 0.12 eV/Å and the next step promises under 0.03 eV, or once they are under 0.35 eV/Å and two steps have gained under 0.03 eV.", "check_against_measurements": {"summary": "This method failed its comparison with measurements on such contacts. Against published electron barriers of 28 contacts on ZnO and β-Ga₂O₃, it was 0.57 eV off (root mean square), and 0.28 eV too low on average. The difference between two contacts was 0.75 eV off, which is worse than the 0.25 eV of predicting none, as it makes barriers vary with the metal far more than measured ones do. Compounds and interface energies are unchecked. That comparison came before the search was made to favour stoichiometric faces, and a rerun of most of its cases was still worse than predicting none. The calculated gaps of ZnO and β-Ga₂O₃ are only 2.50 and 4.19 eV, against a measured 3.35 (as quoted in Allen's thesis, University of Canterbury, 2008) and 4.88 (as quoted by Mock et al., Physical Review B 96, 245205, 2017), so hole barriers are probably too low. So these values are this method's, and aren't known to be a real contact's.", "properties": {}}, "notes": ["on this polar face the barrier is rough, as the potential's slope in the semiconductor's middle is followed in a straight line to the face", "every interface is clean and at 0 K; the search lets the outer 3 to 4 Å of each crystal mix, which for a reactive metal can take up most or all of the contact, as that may be only 11 Å thick", "the search is short and can miss the lowest arrangement, and the barriers have no image lowering or band bending", "the k-mesh is shifted to leave out the zone's centre, so states at a band's very edge aren't sampled; a negative barrier means that the Fermi level lies in the band, and its size is rough", "VASP supplied the band edges' small steps from the k-mesh to the true extrema, and the spin–orbit shift", "in choosing the cells, any more or less O than a stoichiometric face has was priced at whichever end of the semiconductor's range of chemical potentials favours it least", "the search could add or remove outer atoms, so the element that meets the contact needn't be the one that usually ends this face"], "caution": "Some of these results are doubtful; see the notes after them.", "electron_barrier_eV": -0.11, "hole_barrier_eV": 2.61, "hse06_band_gap_eV": 2.5, "interface_energy_J_per_m2": 0.79, "interface_energy_with_no_reservoir_J_per_m2": 0.9, "values_are": "means over the cells", "cells_without_a_result": 0, "barrier_standard_error_eV": 0.27, "barrier_standard_error_is": "from these cells' scatter", "chemical_potentials_against_the_elements_eV": {"Zn": -1.64, "O": -1.64, "Pt": -0.08, "Pb": -0.24}, "cells": [{"contact_face": "(111)", "contact_strains_percent": [-3.1, -3.1], "area_angstrom2": 27.3, "formula": "O27Pb7Pt16Zn27", "electron_barrier_eV": 0.16, "hole_barrier_eV": 2.34, "interface_energy_J_per_m2": 0.79, "rough_electron_barrier_at_the_opposite_face_eV": 0.65, "k_mesh": [6, 6, 1], "largest_force_eV_per_angstrom": 0.104, "relaxation_settled": true, "thickest_mixed_layer_angstrom": 0.0, "contact_atoms": 23, "contact_atoms_over_3.6_angstrom_from_the_semiconductors": 16, "structure_from_the_learned_potential": {"lattice_angstrom": [[0.0, 5.61, 0.0], [-4.858, -2.805, 0.0], [2.253, 2.153, 39.015]], "species": ["Pb", "Pt", "Pt", "Pt", "Pb", "Pt", "Pb", "O", "O", "O", "Zn", "Zn", "Zn", "O", "O", "O", "Zn", "Zn", "Zn", "O", "O", "O", "Zn", "Zn", "Zn", "O", "O", "O", "Zn", "Zn", "Zn", "O", "O", "O", "Zn", "Zn", "Zn", "O", "O", "O", "Zn", "Zn", "Zn", "O", "O", "O", "Zn", "Zn", "Zn", "O", "O", "O", "Zn", "Zn", "Zn", "Zn", "O", "O", "O", "Zn", "Zn", "Pb", "Pt", "Pt", "Pt", "Pt", "Pt", "Pt", "Pb", "Pt", "Pb", "Pt", "Pt", "Pt", "Pb", "Pt", "Pt"], "cartesian_positions_angstrom": [[-3.821, 2.058, -16.012], [-1.342, 3.375, -16.065], [-3.864, -0.81, -15.558], [-1.455, 0.558, -14.99], [-1.239, 2.924, -13.263], [-3.271, -0.143, -13.034], [-4.422, 2.876, -12.875], [-3.248, 0.0, -10.856], [-4.859, 2.814, -10.637], [-1.624, 2.797, -10.724], [-1.659, -0.952, -10.148], [-3.197, 1.833, -10.102], [-4.862, -0.889, -10.098], [-1.632, -0.929, -8.162], [-3.234, 1.857, -8.137], [-4.848, -0.922, -8.131], [-1.62, 2.814, -7.515], [-0.005, 5.607, -7.535], [-3.232, -0.003, -7.481], [-3.238, 0.001, -5.516], [-0.001, 0.001, -5.553], [-1.62, 2.808, -5.541], [-0.005, 1.865, -4.905], [-1.613, 4.674, -4.901], [-3.242, 1.877, -4.904], [0.0, 1.87, -2.929], [-1.619, 4.675, -2.929], [-3.239, 1.87, -2.929], [-3.239, 0.0, -2.296], [0.0, 0.0, -2.296], [-1.619, 2.805, -2.296], [-3.239, 0.0, -0.316], [0.0, 0.0, -0.316], [-1.619, 2.805, -0.316], [0.0, 1.87, 0.316], [-1.619, 4.675, 0.316], [-3.239, 1.87, 0.316], [0.0, 1.87, 2.296], [-1.619, 4.675, 2.296], [-3.239, 1.87, 2.296], [-3.239, 0.0, 2.929], [0.0, 0.0, 2.929], [-1.619, 2.805, 2.929], [-3.255, -0.008, 4.914], [-0.001, 0.017, 4.914], [-1.606, 2.797, 4.914], [-0.001, 1.869, 5.582], [-1.621, 4.674, 5.492], [-3.24, 1.869, 5.493], [-1.622, -0.936, 7.472], [-3.24, 1.869, 7.473], [-4.859, -0.936, 7.6], [-1.677, 2.836, 8.125], [-0.003, 5.543, 8.125], [-3.184, 0.031, 8.127], [-4.859, -0.94, 10.236], [-1.66, 2.825, 10.115], [-4.86, 2.755, 10.115], [-3.199, 0.02, 10.117], [-3.241, 1.867, 10.964], [-1.621, 4.669, 11.001], [-4.852, -0.942, 13.227], [-2.458, 3.271, 13.222], [-4.837, 1.834, 13.224], [-2.405, 0.491, 13.223], [-1.604, 1.87, 15.737], [-4.055, 3.276, 15.755], [-4.048, 0.451, 15.737], [-1.617, 4.674, 15.675], [-0.799, 0.471, 18.207], [-3.225, 1.841, 18.132], [-0.805, 3.253, 18.16], [-3.247, -0.931, 18.214], [-2.413, 3.222, 20.499], [-4.793, -0.967, 21.026], [-2.35, 0.435, 20.696], [-4.84, 1.772, 20.492]]}, "structure_relaxed_in_r2scan": {"lattice_angstrom": [[0.0, 5.61, 0.0], [-4.858, -2.805, 0.0], [2.249, 2.112, 39.032]], "species": ["Pb", "Pt", "Pt", "Pt", "Pb", "Pt", "Pb", "O", "O", "O", "Zn", "Zn", "Zn", "O", "O", "O", "Zn", "Zn", "Zn", "O", "O", "O", "Zn", "Zn", "Zn", "O", "O", "O", "Zn", "Zn", "Zn", "O", "O", "O", "Zn", "Zn", "Zn", "O", "O", "O", "Zn", "Zn", "Zn", "O", "O", "O", "Zn", "Zn", "Zn", "O", "O", "O", "Zn", "Zn", "Zn", "Zn", "O", "O", "O", "Zn", "Zn", "Pb", "Pt", "Pt", "Pt", "Pt", "Pt", "Pt", "Pb", "Pt", "Pb", "Pt", "Pt", "Pt", "Pb", "Pt", "Pt"], "cartesian_positions_angstrom": [[-3.806, 2.082, -16.03], [-1.347, 3.446, -16.051], [-3.908, -0.795, -15.568], [-1.506, 0.577, -14.966], [-1.253, 2.938, -13.259], [-3.289, -0.207, -13.021], [-4.448, 2.854, -12.881], [-3.236, -0.013, -10.832], [-4.85, 2.805, -10.633], [-1.612, 2.784, -10.694], [-1.647, -0.962, -10.146], [-3.193, 1.827, -10.106], [-4.851, -0.9, -10.094], [-1.631, -0.935, -8.148], [-3.235, 1.849, -8.126], [-4.845, -0.931, -8.116], [-1.62, 2.806, -7.524], [-0.003, 5.6, -7.537], [-3.23, -0.008, -7.484], [-3.238, -0.002, -5.509], [-0.001, -0.003, -5.544], [-1.62, 2.804, -5.536], [-0.005, 1.863, -4.913], [-1.613, 4.671, -4.909], [-3.241, 1.874, -4.912], [0.0, 1.87, -2.929], [-1.619, 4.675, -2.929], [-3.239, 1.87, -2.929], [-3.239, 0.0, -2.296], [0.0, 0.0, -2.296], [-1.619, 2.805, -2.296], [-3.239, 0.0, -0.316], [0.0, 0.0, -0.316], [-1.619, 2.805, -0.316], [0.0, 1.87, 0.316], [-1.619, 4.675, 0.316], [-3.239, 1.87, 0.316], [0.0, 1.87, 2.296], [-1.619, 4.675, 2.296], [-3.239, 1.87, 2.296], [-3.239, 0.0, 2.929], [0.0, 0.0, 2.929], [-1.619, 2.805, 2.929], [-3.255, -0.009, 4.905], [-0.001, 0.017, 4.905], [-1.606, 2.796, 4.905], [-0.001, 1.87, 5.593], [-1.621, 4.674, 5.496], [-3.24, 1.87, 5.496], [-1.622, -0.935, 7.46], [-3.24, 1.869, 7.46], [-4.86, -0.935, 7.59], [-1.68, 2.839, 8.138], [-0.003, 5.542, 8.136], [-3.182, 0.033, 8.139], [-4.862, -0.933, 10.267], [-1.664, 2.83, 10.108], [-4.86, 2.759, 10.106], [-3.201, 0.026, 10.11], [-3.242, 1.873, 10.983], [-1.619, 4.677, 11.032], [-4.849, -0.929, 13.285], [-2.459, 3.3, 13.203], [-4.851, 1.836, 13.2], [-2.385, 0.495, 13.2], [-1.623, 1.886, 15.738], [-4.059, 3.272, 15.765], [-4.044, 0.464, 15.748], [-1.623, 4.684, 15.694], [-0.81, 0.48, 18.206], [-3.244, 1.844, 18.157], [-0.827, 3.256, 18.159], [-3.265, -0.926, 18.222], [-2.421, 3.204, 20.518], [-4.791, -0.984, 21.018], [-2.331, 0.416, 20.691], [-4.834, 1.742, 20.519]]}}, {"contact_face": "(100)", "contact_strains_percent": [-3.1, -6.8], "area_angstrom2": 45.4, "formula": "O45Pb12Pt29Zn45", "electron_barrier_eV": -0.38, "hole_barrier_eV": 2.88, "interface_energy_J_per_m2": 0.79, "rough_electron_barrier_at_the_opposite_face_eV": 1.25, "k_mesh": [6, 4, 1], "largest_force_eV_per_angstrom": 0.068, "relaxation_settled": true, "thickest_mixed_layer_angstrom": 0.0, "contact_atoms": 41, "contact_atoms_over_3.6_angstrom_from_the_semiconductors": 30, "structure_from_the_learned_potential": {"lattice_angstrom": [[0.0, 5.61, 0.0], [-8.097, -2.805, 0.0], [1.622, -1.06, 40.076]], "species": ["Pt", "Pt", "Pt", "Pt", "Pt", "Pt", "Pt", "Pt", "Pt", "Pb", "Pb", "Pb", "O", "O", "O", "O", "O", "Zn", "Zn", "Zn", "Zn", "Zn", "O", "O", "O", "O", "O", "Zn", "Zn", "Zn", "Zn", "Zn", "O", "O", "O", "O", "O", "Zn", "Zn", "Zn", "Zn", "Zn", "O", "O", "O", "O", "O", "Zn", "Zn", "Zn", "Zn", "Zn", "O", "O", "O", "O", "O", "Zn", "Zn", "Zn", "Zn", "Zn", "O", "O", "O", "O", "O", "Zn", "Zn", "Zn", "Zn", "Zn", "O", "O", "O", "O", "O", "Zn", "Zn", "Zn", "Zn", "Zn", "Zn", "O", "O", "O", "O", "O", "Zn", "Zn", "Zn", "Zn", "Zn", "O", "O", "Zn", "Zn", "O", "O", "O", "Zn", "Zn", "Pb", "Pb", "Pb", "Pt", "Pt", "Pt", "Pt", "Pt", "Pt", "Pt", "Pt", "Pt", "Pt", "Pt", "Pb", "Pb", "Pb", "Pt", "Pt", "Pt", "Pt", "Pt", "Pt", "Pt", "Pt", "Pt", "Pb", "Pb", "Pb"], "cartesian_positions_angstrom": [[-1.89, 1.475, -15.719], [-4.601, 1.475, -15.718], [-1.889, 4.286, -15.711], [-4.602, -1.322, -15.712], [-7.294, 1.49, -15.679], [-7.294, -1.316, -15.679], [-3.247, 2.872, -13.836], [-0.574, 0.092, -13.772], [-5.924, 0.091, -13.772], [-3.25, 0.056, -12.996], [-0.58, 2.898, -12.907], [-5.921, 2.898, -12.903], [-1.552, 2.807, -10.722], [-4.928, 2.806, -10.721], [-3.24, 0.012, -10.688], [-8.065, 2.78, -10.752], [-6.51, -0.025, -10.748], [-3.24, 1.942, -10.194], [-1.573, 4.695, -10.128], [-4.906, -0.917, -10.126], [-8.052, -1.019, -10.061], [-6.523, 1.785, -10.059], [-3.239, 1.888, -8.186], [-1.62, 4.68, -8.136], [-4.857, -0.93, -8.134], [0.0, 1.859, -8.086], [-6.478, 1.859, -8.084], [-3.239, 0.022, -7.548], [-6.472, -0.015, -7.486], [-1.63, 2.809, -7.527], [-4.848, 2.808, -7.526], [-0.007, 5.595, -7.486], [-6.475, -0.002, -5.508], [-3.239, 0.006, -5.553], [-4.853, 2.806, -5.537], [-0.003, -0.002, -5.508], [-1.625, 2.807, -5.538], [-0.007, 1.872, -4.912], [-4.849, -0.936, -4.914], [-6.472, 1.872, -4.912], [-1.63, 4.673, -4.914], [-3.239, 1.867, -4.914], [0.0, 1.87, -2.929], [-4.858, -0.935, -2.929], [-6.478, 1.87, -2.929], [-1.619, 4.675, -2.929], [-3.239, 1.87, -2.929], [-6.478, 0.0, -2.296], [-3.239, 0.0, -2.296], [-4.858, 2.805, -2.296], [0.0, 0.0, -2.296], [-1.619, 2.805, -2.296], [-6.478, 0.0, -0.316], [-3.239, 0.0, -0.316], [-4.858, 2.805, -0.316], [0.0, 0.0, -0.316], [-1.619, 2.805, -0.316], [0.0, 1.87, 0.316], [-4.858, -0.935, 0.316], [-6.478, 1.87, 0.316], [-1.619, 4.675, 0.316], [-3.239, 1.87, 0.316], [0.0, 1.87, 2.296], [-4.858, -0.935, 2.296], [-6.478, 1.87, 2.296], [-1.619, 4.675, 2.296], [-3.239, 1.87, 2.296], [-6.478, 0.0, 2.929], [-3.239, 0.0, 2.929], [-4.858, 2.805, 2.929], [0.0, 0.0, 2.929], [-1.619, 2.805, 2.929], [-6.48, -0.003, 4.911], [-3.244, 0.004, 4.922], [-4.858, 2.802, 4.911], [0.003, 0.005, 4.922], [-1.62, 2.8, 4.937], [0.011, 1.87, 5.538], [-4.866, -0.942, 5.512], [-6.473, 1.863, 5.512], [-1.621, 4.681, 5.505], [-3.252, 1.87, 5.537], [-1.622, 2.801, 8.025], [-6.467, 1.858, 7.495], [-4.873, -0.948, 7.495], [-1.621, 4.687, 7.512], [0.032, 1.874, 7.551], [-3.274, 1.875, 7.549], [-8.069, 2.782, 8.087], [-3.271, -0.023, 8.085], [-6.429, 0.025, 8.175], [-4.911, 2.829, 8.175], [-1.625, 4.675, 10.566], [-8.077, 2.771, 10.093], [-3.267, -0.032, 10.09], [-3.286, 1.865, 10.477], [0.039, 1.864, 10.473], [-6.415, 0.028, 10.159], [-4.93, 2.833, 10.159], [-1.624, 2.789, 10.064], [-4.836, -0.943, 11.039], [-6.505, 1.862, 11.04], [-3.971, 1.831, 13.176], [-7.366, -0.972, 13.173], [-1.616, 4.64, 13.391], [-4.639, -0.971, 13.608], [-6.699, 1.84, 13.611], [-2.971, 3.208, 15.461], [-0.26, 3.21, 15.463], [-2.972, 0.441, 15.47], [-0.259, 0.442, 15.478], [-5.661, 3.235, 15.745], [-5.665, 0.43, 15.743], [-1.616, 1.818, 17.838], [-7.021, 1.828, 17.958], [-4.31, -0.978, 17.959], [-1.617, 4.622, 17.611], [-7.03, -0.974, 17.763], [-4.299, 1.828, 17.762], [-0.279, 0.417, 19.991], [-5.668, 0.422, 20.045], [-2.962, 3.222, 19.991], [-2.961, 0.417, 19.992], [-0.278, 3.224, 19.991], [-5.669, 3.228, 20.045], [-1.62, 1.816, 22.12], [-7.024, 1.826, 22.14], [-4.313, -0.98, 22.14], [-1.62, 4.622, 22.233], [-7.015, -0.977, 22.256], [-4.322, 1.827, 22.256]]}, "structure_relaxed_in_r2scan": {"lattice_angstrom": [[0.0, 5.61, 0.0], [-8.097, -2.805, 0.0], [1.625, -1.057, 40.114]], "species": ["Pt", "Pt", "Pt", "Pt", "Pt", "Pt", "Pt", "Pt", "Pt", "Pb", "Pb", "Pb", "O", "O", "O", "O", "O", "Zn", "Zn", "Zn", "Zn", "Zn", "O", "O", "O", "O", "O", "Zn", "Zn", "Zn", "Zn", "Zn", "O", "O", "O", "O", "O", "Zn", "Zn", "Zn", "Zn", "Zn", "O", "O", "O", "O", "O", "Zn", "Zn", "Zn", "Zn", "Zn", "O", "O", "O", "O", "O", "Zn", "Zn", "Zn", "Zn", "Zn", "O", "O", "O", "O", "O", "Zn", "Zn", "Zn", "Zn", "Zn", "O", "O", "O", "O", "O", "Zn", "Zn", "Zn", "Zn", "Zn", "Zn", "O", "O", "O", "O", "O", "Zn", "Zn", "Zn", "Zn", "Zn", "O", "O", "Zn", "Zn", "O", "O", "O", "Zn", "Zn", "Pb", "Pb", "Pb", "Pt", "Pt", "Pt", "Pt", "Pt", "Pt", "Pt", "Pt", "Pt", "Pt", "Pt", "Pb", "Pb", "Pb", "Pt", "Pt", "Pt", "Pt", "Pt", "Pt", "Pt", "Pt", "Pt", "Pb", "Pb", "Pb"], "cartesian_positions_angstrom": [[-1.892, 1.468, -15.725], [-4.602, 1.473, -15.743], [-1.89, 4.287, -15.738], [-4.6, -1.317, -15.716], [-7.294, 1.486, -15.679], [-7.294, -1.318, -15.704], [-3.247, 2.871, -13.858], [-0.562, 0.086, -13.787], [-5.932, 0.089, -13.784], [-3.246, 0.059, -12.982], [-0.609, 2.893, -12.889], [-5.888, 2.905, -12.885], [-1.544, 2.81, -10.714], [-4.935, 2.811, -10.714], [-3.239, 0.015, -10.69], [-8.066, 2.782, -10.739], [-6.507, -0.023, -10.738], [-3.24, 1.947, -10.195], [-1.574, 4.699, -10.119], [-4.904, -0.912, -10.116], [-8.045, -1.018, -10.055], [-6.529, 1.786, -10.054], [-3.239, 1.888, -8.188], [-1.622, 4.679, -8.129], [-4.856, -0.93, -8.126], [0.001, 1.858, -8.079], [-6.48, 1.858, -8.078], [-3.239, 0.024, -7.546], [-6.472, -0.015, -7.485], [-1.63, 2.808, -7.528], [-4.849, 2.807, -7.527], [-0.007, 5.595, -7.485], [-6.475, -0.003, -5.503], [-3.239, 0.007, -5.548], [-4.853, 2.806, -5.534], [-0.003, -0.003, -5.504], [-1.625, 2.806, -5.535], [-0.007, 1.873, -4.915], [-4.848, -0.936, -4.917], [-6.471, 1.873, -4.915], [-1.63, 4.674, -4.917], [-3.239, 1.869, -4.916], [0.0, 1.87, -2.929], [-4.858, -0.935, -2.929], [-6.478, 1.87, -2.929], [-1.619, 4.675, -2.929], [-3.239, 1.87, -2.929], [-6.478, 0.0, -2.296], [-3.239, 0.0, -2.296], [-4.858, 2.805, -2.296], [0.0, 0.0, -2.296], [-1.619, 2.805, -2.296], [-6.478, 0.0, -0.316], [-3.239, 0.0, -0.316], [-4.858, 2.805, -0.316], [0.0, 0.0, -0.316], [-1.619, 2.805, -0.316], [0.0, 1.87, 0.316], [-4.858, -0.935, 0.316], [-6.478, 1.87, 0.316], [-1.619, 4.675, 0.316], [-3.239, 1.87, 0.316], [0.0, 1.87, 2.296], [-4.858, -0.935, 2.296], [-6.478, 1.87, 2.296], [-1.619, 4.675, 2.296], [-3.239, 1.87, 2.296], [-6.478, 0.0, 2.929], [-3.239, 0.0, 2.929], [-4.858, 2.805, 2.929], [0.0, 0.0, 2.929], [-1.619, 2.805, 2.929], [-6.481, -0.003, 4.903], [-3.242, 0.004, 4.913], [-4.856, 2.802, 4.903], [0.002, 0.005, 4.913], [-1.62, 2.798, 4.926], [0.011, 1.871, 5.54], [-4.865, -0.94, 5.512], [-6.472, 1.864, 5.513], [-1.62, 4.68, 5.509], [-3.251, 1.871, 5.54], [-1.621, 2.802, 8.042], [-6.469, 1.857, 7.483], [-4.871, -0.948, 7.482], [-1.621, 4.686, 7.5], [0.028, 1.874, 7.536], [-3.271, 1.874, 7.535], [-8.069, 2.783, 8.101], [-3.27, -0.022, 8.098], [-6.431, 0.022, 8.18], [-4.908, 2.827, 8.179], [-1.623, 4.68, 10.598], [-8.08, 2.776, 10.088], [-3.261, -0.03, 10.084], [-3.274, 1.867, 10.531], [0.03, 1.869, 10.533], [-6.418, 0.025, 10.148], [-4.922, 2.829, 10.147], [-1.622, 2.796, 10.062], [-4.837, -0.945, 11.024], [-6.502, 1.861, 11.025], [-3.999, 1.807, 13.184], [-7.338, -0.962, 13.187], [-1.616, 4.633, 13.399], [-4.616, -0.992, 13.597], [-6.719, 1.848, 13.599], [-2.974, 3.205, 15.451], [-0.255, 3.227, 15.47], [-2.977, 0.429, 15.473], [-0.263, 0.45, 15.464], [-5.665, 3.232, 15.77], [-5.665, 0.427, 15.742], [-1.618, 1.819, 17.828], [-7.024, 1.824, 17.995], [-4.309, -0.976, 17.996], [-1.619, 4.624, 17.622], [-7.027, -0.977, 17.782], [-4.306, 1.826, 17.781], [-0.281, 0.418, 20.005], [-5.667, 0.425, 20.084], [-2.956, 3.225, 20.004], [-2.957, 0.424, 20.008], [-0.281, 3.219, 20.006], [-5.667, 3.229, 20.085], [-1.619, 1.818, 22.147], [-7.025, 1.822, 22.178], [-4.31, -0.977, 22.177], [-1.62, 4.622, 22.225], [-7.016, -0.982, 22.262], [-4.319, 1.83, 22.263]]}}], "notes_on_the_results": {"notes": ["at electron barriers under 0.37 eV the Fermi level is inside r²SCAN's own conduction band, whose electrons may hold the barrier up", "the search could add or remove atoms at the chemical potentials given, as if from a reservoir, and the interface energy includes what that gained; had the two crystals been their only source, with pure elements left over, the same cells would give 0.90 J/m², or less if those elements reacted in turn"]}, "run_times": ["structure search with the learned potential PET-MAD, 2 runs (77 to 131 atoms): 392 to 595 s each on 16 vCPUs (AMD EPYC).", "r²SCAN relaxation in our DFT code, 2 runs (77 to 131 atoms): 86 to 320 s each on 16 vCPUs (AMD EPYC, Intel Xeon).", "r²SCAN single point in our DFT code (77 atoms): 357 s on 16 vCPUs (AMD EPYC).", "r²SCAN single point in our DFT code (131 atoms): 180 s on 16 vCPUs (AMD EPYC)."]}